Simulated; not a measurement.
{"formula": "BaV3(BO3)4", "space_group": "P1", "property": "band gap and magnetic moments under pressure", "method": {"name": "r²SCAN+U (U = 1 eV on V), from cells of slightly less and more volume with the shape and atoms relaxed, at 0 K", "program": "dft", "known_error": "In our tests of r²SCAN on nine mostly stiff crystals without moments, the gap's dE/d ln V was on average 1.0 eV from the measured one and its dE/dP 7 meV per GPa, though a soft crystal's error per GPa can be many times that, and those tests say nothing of a magnet's slopes."}, "notes": ["The remaining notes are on the crystal's structure and ground state.", "In our tests on oxides, the gap in r²SCAN with a U missed measured ones by 0.5 eV on average, and was about as often too wide as too narrow.", "r²SCAN+U can choose the wrong magnetic order, or give one to a crystal that really has none.", "With a U, an order of the d orbitals can distort a crystal far more than it really does."], "caution": "Some of these results are doubtful; see the notes after them.", "values": {"gap_slope_with_pressure_meV_per_GPa": null, "gap_slope_with_log_volume_eV": null, "least_direct_gap_slope_with_log_volume_eV": null, "log_moment_slope_with_log_volume": 0.13, "hydrostatic_bulk_modulus_GPa": 142}, "structure": {"cell": {"a": 6.088, "b": 6.166, "c": 6.182, "alpha": 103.59, "beta": 103.27, "gamma": 102.89}, "sites": [["Ba", "1a", 0, 0, 0], ["V", "1a", 0.4389, 0.9916, 0.5547], ["V", "1a", 0.5517, 0.4365, 0.9904], ["V", "1a", 0.993, 0.5435, 0.441], ["B", "1a", 0.0569, 0.4976, 0.9378], ["B", "1a", 0.4976, 0.9328, 0.0586], ["B", "1a", 0.502, 0.4975, 0.5034], ["B", "1a", 0.9381, 0.0529, 0.4995], ["O", "1a", 0.0242, 0.6023, 0.7735], ["O", "1a", 0.0844, 0.9072, 0.4943], ["O", "1a", 0.245, 0.4036, 0.981], ["O", "1a", 0.3507, 0.631, 0.4954], ["O", "1a", 0.3988, 0.9736, 0.2324], ["O", "1a", 0.4966, 0.0788, 0.9132], ["O", "1a", 0.5077, 0.3578, 0.6549], ["O", "1a", 0.6003, 0.7582, 0.0157], ["O", "1a", 0.6462, 0.4931, 0.3574], ["O", "1a", 0.7666, 0.0142, 0.6031], ["O", "1a", 0.9029, 0.4786, 0.0734], ["O", "1a", 0.9744, 0.2255, 0.3981]], "relaxed_in": "r²SCAN+U (U = 1 eV on V)", "starting_structure": "a calculated one from the Alexandria database"}, "ground_state": {"method": "r²SCAN+U", "program": "dft", "energy_above_hull_meV_per_atom": 73, "band_gap_eV": 0.28, "magnetic_order": "ferromagnetic"}, "notes_on_the_results": {"notes": ["With 1% less and more volume (steps of 0.01 in ln V), and the shape and atoms relaxed, in the same magnetic order, the pressure changes by +1.42 and −1.41 GPa, which is a bulk modulus of 142 GPa. Each 1% of volume changes a by 0.19%, b by 0.30% and c by 0.24%, and the angles too.", "The r²SCAN+U gap changes by −64 meV when squeezed and by +13 meV when stretched. Those make no single slope. The squeezed side alone gives a dE/d ln V of 6.38 eV and the stretched side 1.27, and neither counts as a result.", "The least direct gap changes by −55 meV when squeezed and by −2 meV when stretched. Those make no single slope. The squeezed side alone gives a dE/d ln V of 5.53 eV and the stretched side −0.17, and neither counts as a result.", "The integral of the spin density's size, which is 0.28 μB per atom, changes by −0.07% when squeezed and by +0.19% when stretched, so d ln m/d ln V is 0.13. The net moment doesn't change.", "The remaining notes are on the crystal's structure and ground state.", "The crystal's relaxation began in space group R32 with 20 atoms in the primitive cell, and didn't keep that symmetry."]}, "run_times": {"this_property": ["r²SCAN+U relaxation in a fixed cell, 11 runs (40 atoms, 100 k-points, spin-polarised): from 2.4 min (1 step) to 12 min (8 steps) on 16 vCPUs, summing to 90 min.", "r²SCAN+U single point, 3 runs (20 atoms, 210 k-points, spin-polarised): 45 to 58 s each on 16 vCPUs (AMD EPYC), summing to 2.6 min.", "r²SCAN+U single point with band energies, 3 runs (20 atoms, 210 k-points, spin-polarised): from 64 s (bands at 369 k-points) to 1.9 min (bands at 367 k-points) on 16 vCPUs (AMD EPYC), summing to 4.3 min.", "Together these used 26 vCPU-hours."]}}